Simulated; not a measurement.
{"formula": "VCrP2", "space_group": "P-3m1", "property": "Bader charges", "method": {"name": "r²SCAN, with Bader's analysis of the density", "program": "our DFT code", "known_error": "In our tests on over 100 crystals, our DFT code's and VASP's mean charges of an element differed by 0.01 e in the median, and by about 0.3 e at most, in perchlorates, where our DFT code's match a calculation with all the electrons."}, "notes": ["A Bader charge is not an oxidation state: in a salt it's usually smaller, and in an alloy it also counts how the atoms share the space.", "Our own script averages the atoms' charges, and gives any maximum of the density on a bond between two like atoms of a non-metal or metalloid to those atoms.", "Electrons between the atoms, as in an electride, count as an atom's unless the density has a maximum there.", "The remaining notes are on the crystal's structure and ground state.", "r²SCAN can give a metal moments that are too large, or that the real one lacks, and can choose the wrong order."], "caution": "The crystal's structure or ground state is in some doubt; see the notes after the results.", "structure": {"cell": {"a": 3.342, "c": 5.853}, "sites": [["V", "1a", 0, 0, 0], ["Cr", "1b", 0, 0, 0.5], ["P", "2d", "1/3", "2/3", 0.2542]], "relaxed_in": "r²SCAN", "starting_structure": "a calculated one from the Alexandria database"}, "values": {"mean_charges_e": {"V": 1.24, "Cr": 1.03, "P": -1.14}, "mean_basin_volumes_Å3": {"V": 9.6, "Cr": 9.7, "P": 18.6}}, "ground_state": {"method": "r²SCAN", "program": "our DFT code", "energy_above_hull_meV_per_atom": 0, "magnetic_order": "antiferromagnetic"}, "notes_on_the_results": {"notes": ["The remaining notes are on the crystal's structure and ground state.", "In its magnetic order, a distortion strains the crystal by up to 1.3% and shifts atoms by up to 0.02 Å, which is averaged out in the structure that is given."]}, "run_times": {"this_property": ["Our DFT code, r²SCAN single point with Bader charges (8 atoms, 720 k-points, spin-polarised): 46 s on 16 vCPUs (Intel Xeon)."]}}